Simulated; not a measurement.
{"formula": "Ba2TeBr2", "space_group": "P-3m1", "property": "electric field gradients and quadrupole couplings", "method": {"name": "r²SCAN+rVV10", "program": "dft", "known_error": "In our tests on 74 crystals, 83 quadrupole couplings of various elements lay typically 10% from the measured ones, and within 25% four times in five, though small ones can be far off."}, "notes": ["The gradients are for atoms at rest. Vzz is the tensor's principal value of largest size. A coupling is the size of eQVzz/h, for the isotope's tabulated quadrupole moment Q (Stone, IAEA, INDC(NDS)-0833, 2021).", "Spin–orbit coupling is left out, which can move the gradients at and beside Te. In our tests it moved some heavy elements' by next to nothing, and Bi's in Bi₂Se₃ by over half.", "The remaining notes are on the crystal's structure and ground state.", "The gap in r²SCAN+rVV10 is typically 20 to 30% too narrow, by our tests.", "With spin–orbit coupling a gap in r²SCAN+rVV10 is usually too narrow, so it needn't be nearer the real one than the gap without."], "structure": {"cell": {"a": 5.181, "c": 8.539}, "sites": [["Ba", "2d", "1/3", "2/3", 0.2279], ["Te", "1a", 0, 0, 0], ["Br", "2d", "1/3", "2/3", 0.6278]], "relaxed_in": "r²SCAN+rVV10", "starting_structure": "a calculated one, made by putting other elements into a structure from the Materials Project or the Crystallography Open Database and relaxing it with the learned potential PET-OMat"}, "values": {"sites": {"Ba": {"Vzz_1e21_V_per_m2": 2.68, "asymmetry": 0.0, "isotope": "137Ba", "quadrupole_coupling_size_MHz": 15.3, "highest_NQR_line_MHz": 7.65}, "Te": {"Vzz_1e21_V_per_m2": -3.6, "asymmetry": 0.0}, "Br": {"Vzz_1e21_V_per_m2": -0.093, "asymmetry": 0.0, "Vzz_axis": "along c (towards a neighbouring Ba)", "isotope": "79Br", "quadrupole_coupling_size_MHz": 0.691, "highest_NQR_line_MHz": 0.346}}}, "ground_state": {"method": "r²SCAN+rVV10", "program": "dft", "energy_above_hull_meV_per_atom": 32, "magnetic_order": "none"}, "notes_on_the_results": {"notes": ["By Löwdin's projections, Br's p orbital along the axis of Vzz holds 1.81 electrons, and the two across it 1.81 each on average. These counts move charge from anions to cations, so they compare only between sites with like neighbours, and to about 0.03 electron. In our tests an imbalance of under 0.2 electron followed the gradient poorly."]}, "run_times": {"this_property": ["r²SCAN+rVV10 single point with electric field gradients (5 atoms, 243 k-points): 7 s on 4 vCPUs (AMD EPYC).", "r²SCAN+rVV10 single point (5 atoms, 243 k-points): 7 s on 4 vCPUs (AMD EPYC).", "Together these used 56 vCPU-seconds."]}}